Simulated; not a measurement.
{"formula": "TlZnSbF6", "space_group": "P3", "property": "spin–orbit splittings at the band edges", "method": {"name": "r²SCAN with spin–orbit coupling", "program": "dft", "known_error": "In our tests on 11 semiconductors with no atom heavier than tellurium, r²SCAN's split-off energies were typically 5% under the measured ones (in Carrier and Wei, arXiv:cond-mat/0403409), while its gaps are usually too narrow, and its spin splittings have had only one test against measurement (Sakano et al., arXiv:1205.3005)."}, "notes": ["The bands, and so the gap, were made self-consistent with spin–orbit coupling, with no atom moved.", "Coordinates of k are in the reciprocal axes of the conventional cell.", "The remaining notes are on the crystal's structure and ground state.", "Without spin–orbit coupling, the gap in r²SCAN of a halide of Tl or Pb is typically about 10% too narrow.", "With spin–orbit coupling a gap in r²SCAN is usually too narrow, so it needn't be nearer the real one than the gap without."], "structure": {"cell": {"a": 5.746, "c": 5.424}, "sites": [["Tl", "1a", 0, 0, 0], ["Zn", "1b", "1/3", "2/3", 0.4671], ["Sb", "1c", "2/3", "1/3", 0.5164], ["F", "3d", 0.065, 0.3407, 0.6408], ["F", "3d", 0.4492, 0.4198, 0.2697]], "relaxed_in": "r²SCAN", "starting_structure": "a calculated one from the Alexandria database"}, "values": {"r²SCAN_gap_without_the_coupling_eV": 4.55, "r²SCAN_gap_with_the_coupling_eV": 4.38, "valence_top_at": "near k = (0.08, 0.08, 0)", "conduction_bottom_at": "K", "valence_spin_splitting_meV": 5, "valence_spin_splitting_coefficient_α_eV_Å": "under 0.05", "conduction_spin_splitting_meV": 130}, "ground_state": {"method": "r²SCAN", "program": "dft", "energy_above_hull_meV_per_atom": 81, "magnetic_order": "none"}, "notes_on_the_results": {"notes": ["Without the coupling, neither edge is a threefold level that lies clear of the other bands, so no split-off energy is given.", "Spins at the valence edge: the band's two branches lie 4.9 meV apart. The edge lies 0.182 Å⁻¹ from Γ, where time reversal makes them meet, and 4.1 meV higher than the band there. Near Γ they have no splitting that is linear in k, or one with a coefficient under 0.05 eV Å. The fit gives about 0.013, which is too small to be resolved here.", "Spins at the conduction edge: the band's two branches lie 129 meV apart, with their spins along [0 0 1]. The edge is a valley away from the k-points at which time reversal makes them meet, so it has no linear coefficient. Of such points the band comes nearest to the edge at M, 285 meV higher, near which its branches part by 2αk, with α of 0.56 eV Å along [0 3 −1], 0.23 along [1 0 −2], and next to nothing at right angles to both."]}, "run_times": {"this_property": ["r²SCAN+SOC single point with band energies (9 atoms, 80 k-points, with a search for the band edges over many further k-points): 18 s on 16 vCPUs (Intel Xeon)."]}}